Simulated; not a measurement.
{"formula": "Bi2Te3", "space_group": "R3m", "property": "dielectric response", "method": {"name": "r²SCAN perturbation theory for the field, and r²SCAN+rVV10 finite displacements for the vibrations, at 0 K", "program": "dft", "known_error": "In our tests of r²SCAN on salts of Pb or Bi, without spin–orbit coupling, the static permittivity was typically 17% from the measured one and up to 68% (12 crystals), and the electronic permittivity was typically 26% too low where it was over 10 (6 crystals)."}, "notes": ["r²SCAN can greatly overstate the polar distortion of a salt of Pb or Bi, and the frequencies and the static permittivity may then be well off.", "The indices and the reflectance, at normal incidence, hold well below the gap and above the vibrations, and the polarisability is by Clausius and Mossotti's relation. A single permittivity is a mean over directions, and the single index and the reflectance follow from the mean electronic permittivity. The principal indices are listed lowest first, and the birefringence is their spread.", "Tensors have x along a and y in the plane of a and b, and a Born tensor is that of the atom at its site's listed position, with a row for each direction of the field. An element's sites are numbered in the structure's order.", "The listed frequencies are harmonic, at Γ and transverse, with each degenerate set given once. Stability away from Γ wasn't calculated.", "The static permittivity is for a cell that keeps its shape, so it leaves out any part from a piezoelectric strain.", "The remaining notes are on the crystal's structure and ground state.", "The ground state's two gaps alone don't show whether spin–orbit coupling has inverted the bands.", "Without spin–orbit coupling, the gap in r²SCAN+rVV10 of a compound of Pb, Bi or Po can be far wider than the real one, as it is in PbTe and Bi₂Te₃.", "With spin–orbit coupling a gap in r²SCAN+rVV10 is usually too narrow, unless the bands are inverted, so it needn't be nearer the real one than the gap without."], "caution": "Some of these results are doubtful; see the notes after them.", "structure": {"cell": {"a": 4.371, "c": 32.135}, "sites": [["Bi", "3a", 0, 0, 0], ["Bi", "3a", 0, 0, 0.13], ["Te", "3a", 0, 0, 0.2799], ["Te", "3a", 0, 0, 0.5169], ["Te", "3a", 0, 0, 0.7318]], "relaxed_in": "r²SCAN+rVV10", "starting_structure": "a calculated one from the Alexandria database"}, "values": {"static_permittivity": 40.6, "electronic_permittivity": 19.1, "ionic_permittivity": 21.5, "refractive_index": 4.37, "principal_refractive_indices": [3.9, 4.58, 4.58], "birefringence": 0.679, "reflectance_below_the_gap": 0.393, "electronic_polarisability_Å3_per_formula_unit": 36.3, "static_permittivity_tensor": [[51.1, 0, 0], [0, 51.1, 0], [0, 0, 19.5]], "electronic_permittivity_tensor": [[21.0, 0, 0], [0, 21.0, 0], [0, 0, 15.2]], "born_charges_e": [{"site": "Bi1", "mean": 4.84, "tensor": [[5.91, 0, 0], [0, 5.91, 0], [0, 0, 2.72]]}, {"site": "Bi2", "mean": 4.78, "tensor": [[5.78, 0, 0], [0, 5.78, 0], [0, 0, 2.78]]}, {"site": "Te1", "mean": -2.53, "tensor": [[-3.54, 0, 0], [0, -3.54, 0], [0, 0, -0.52]]}, {"site": "Te2", "mean": -2.73, "tensor": [[-3.62, 0, 0], [0, -3.62, 0], [0, 0, -0.94]]}, {"site": "Te3", "mean": -4.37, "tensor": [[-4.52, 0, 0], [0, -4.52, 0], [0, 0, -4.05]]}], "infrared_active_frequencies_cm-1": [33, 63, 77, 102, 104, 108, 140, 147], "permittivity_that_each_adds": [0.08, 0.02, 18.0, 0.08, 1.94, 1.05, 0.36, 0.0], "other_optical_frequencies_cm-1": [], "highest_polar_longitudinal_frequency_cm-1": 147}, "measured": ["Measured on Bi2Te3 (R-3m): electronic permittivity 85 (single crystal, in the basal plane, infrared optics).", "Measured on Bi2Te3 (R-3m): electronic permittivity 50 (along c).", "Measured on Bi2Te3 (R-3m): highest zone-centre phonon 134 cm⁻¹ (single crystal, 298 K, A1g Raman mode, bulk, Raman spectroscopy).", "Measured on Bi2Te3 (phase not stated): refractive index 9.2 (mean over infrared transmission region).", "Measured on Bi2Te3 (R-3m): refractive index 9.2 (single crystal, at 11000 nm, 118 K, infrared).", "Measured on Bi2Te3 (phase not stated): static permittivity 290 (in the basal plane, 15 K).", "Measured on Bi2Te3 (R-3m): static permittivity 75 (single crystal, along c, 15 K, far-infrared reflectivity).", "Measured on Bi2Te3 (R-3m): static permittivity 290 (in the basal plane)."], "ground_state": {"method": "r²SCAN+rVV10", "program": "dft", "energy_above_hull_meV_per_atom": 10, "magnetic_order": "none"}, "notes_on_the_results": {"notes": ["Of the 21.5 that the ions add to the mean permittivity, 18.0 comes from the vibration at 77 cm⁻¹ (kinetic energy 64% Te and 36% Bi) and 1.94 from that at 104 cm⁻¹ (87% Te and 13% Bi). The polar vibrations' mean frequency, weighted by what each adds and taken over inverse squares, is 80 cm⁻¹.", "The lowest optical vibration's kinetic energy is 76% Bi and 24% Te, and the highest one's 52% Te and 48% Bi.", "Spin–orbit coupling more than halves the gap in r²SCAN+rVV10, so these values, which leave it out, may be far off.", "With so narrow a gap the electronic permittivity can be far off.", "The remaining notes are on the crystal's structure and ground state.", "The crystal lies 10 meV per atom above another structure of this formula, a measured one (COD 9012064) in space group R-3m."]}, "run_times": {"this_property": ["r²SCAN+rVV10 finite-difference Γ-point phonons with their ground state (5 atoms, 338 k-points): 4.1 min on 16 vCPUs (AMD EPYC).", "r²SCAN DFPT permittivity and Born charges with their ground state (5 atoms, 338 k-points, 2,704-point k-mesh for the field's response in a reduced basis): 24 min on 16 vCPUs (AMD EPYC).", "Together these used 7.6 vCPU-hours."]}}